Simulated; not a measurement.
{"formula": "CuWO4", "space_group": "P2/c", "property": "pair of antisites", "of": {"defect": "Cu and W on each other's sites", "charge": 0}, "method": {"name": "r²SCAN supercell, relaxed in a fixed cell", "program": "dft", "known_error": "It wasn't checked against measurement; in seven tests a larger cell changed it by up to 0.34 eV, and may change it by more where the two atoms aren't neighbours or leave their sites."}, "notes": ["Those differ slightly, which adds to the error of any difference between the runs, and can by itself fail a check.", "Two nearby atoms of unlike elements, from among Cu and W, were exchanged in an antiferromagnetic supercell of 96 atoms that repeats every 10.1 Å, and all atoms were relaxed in the fixed cell.", "Only the neutral defect was calculated, though in a crystal with a gap a charged one may cost less.", "The values leave out spin–orbit coupling.", "The remaining notes are on the crystal's structure and ground state.", "r²SCAN can choose the wrong magnetic order, or give one to a crystal that really has none."], "caution": "The crystal's structure or ground state is in some doubt; see the notes after the results.", "structure": {"cell": {"a": 4.684, "b": 5.508, "c": 5.075, "beta": 95.3}, "sites": [["Cu", "2e", 0, 0.1641, 0.25], ["W", "2f", 0.5, 0.6853, 0.25], ["O", "4g", 0.2495, 0.1089, 0.8691], ["O", "4g", 0.2804, 0.3924, 0.4205]], "relaxed_in": "r²SCAN", "starting_structure": "a calculated one from the Materials Project"}, "values": {"energy_to_exchange_two_nearby_atoms_eV": 3.13}, "ground_state": {"method": "r²SCAN", "program": "dft", "energy_above_hull_meV_per_atom": 16, "magnetic_order": "antiferromagnetic"}, "notes_on_the_results": {"notes": ["The cheapest pair is Cu–W (3.70 Å), whose exchange takes 3.13 eV.", "The mean distance to the atoms that were nearest to each site goes from 1.96 to 1.92 Å with W on Cu's site (4 O) and from 1.85 to 2.03 Å with Cu on W's site (4 O, which end at 1.90 to 2.32 Å). The distances that shorten by 0.4 Å or more, to under 3.6 Å, are 1 O–W from 2.37 to 1.76 Å, 1 Cu–O from 2.37 to 1.86 Å, 1 Cu–Cu from 3.70 to 3.28 Å and 2 O–O from 3.20 to 2.76 Å.", "The exchanged atoms' moments: Cu +0.5 μB, against −0.7 on its own site. Each is counted in a sphere whose size follows the atom's shortest bond, so part of a change can come from that. It has a net moment of 2.00 μB. The crystal's gap in r²SCAN is 0.97 eV, and the swap leaves 5.0 electrons in it, about 0.4 eV above the valence band. Further filled levels lie up to about 0.2 eV above the valence band.", "A learned potential (PET-OMat) gave DFT its first guesses, and found no other low minimum by pushing the atoms around this pair, leaving aside any in which it goes back. Also relaxed: Cu–W (3.53 Å), 0.65 eV higher; Cu–W (3.39 Å), 0.89 eV higher.", "The remaining notes are on the crystal's structure and ground state.", "Another structure of this formula, a measured one (COD 2101692) in space group P-1, lies 11 meV per atom below the crystal.", "Without a U, the gap in r²SCAN of a compound with moments on an open d shell can be several times too narrow."]}, "run_times": {"this_property": ["The learned potential PET-OMat, relaxations of a supercell with an antisite pair (96 atoms, 3 defect positions): 1.8 min on 16 vCPUs (Intel Xeon).", "r²SCAN relaxation in a fixed cell (96 atoms, 8 k-points, spin-polarised, 10 steps): 30 min on 16 vCPUs (AMD EPYC).", "r²SCAN single point, 13 runs (spin-polarised): from 16 s (24 atoms, 160 k-points) to 5.8 min (96 atoms, 40 k-points) on 16 vCPUs, summing to 23 min.", "r²SCAN single point (24 atoms, 32 k-points, spin-polarised): 22 s on 4 vCPUs (AMD EPYC).", "r²SCAN relaxation in a fixed cell, 4 runs (96 atoms, 8 k-points, spin-polarised): from 2.1 min (6 steps) to 4.5 min (11 steps) on 16 vCPUs (AMD EPYC), summing to 14 min.", "Together these used 18 vCPU-hours.", "Its runs, timed or not, include those on the perfect crystal."]}}